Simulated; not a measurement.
{"fragment": "CH3", "formula": "CH3", "covered_by": "chd*, 2 in the cell, or 1.2 a nm²", "abbreviations": {"chd": "1,3-cyclohexadiene, C6H8"}, "face": "Ru(10-15)", "about": "Part of a network of reactions for the thermal atomic layer deposition of Ru on itself. The slab was cut from the crystal at rev-vdW-DF2's lattice (a = 2.711, c = 4.276 Å), and is 7.2 Å thick, with its lowest 50% of atoms held. It has narrow (0001) terraces, between steps of both close-packed sorts. In rev-vdW-DF2's tests of this slab with Cl, CO and an adatom, a finer k-mesh than the energies' moved an energy of adsorption by up to 0.01 eV (0.6%), a wider cell (where the site was the same) by 0.01 eV (0.6%), and more held layers by 0.13 eV (7.0%), where the percentages are of those energies' mean size.", "method": "Plane-wave PAW DFT in our DFT code. rev-vdW-DF2 made the structures and vibrations, from starts that learned potentials proposed, and r²SCAN+rVV10, optB88-vdW and RPBE are single points on those structures. optB88-vdW is close kin to rev-vdW-DF2, so their agreement shows little. RPBE has no dispersion, so it binds large fragments too weakly, to the slab and to each other. A star marks what is adsorbed. Energies are electronic, with no zero-point energy unless they say so. PET-MAD ran with D3 dispersion. The slab is Ru100, with its lowest 50 atoms held, in a cell of 1.69 nm² by 25 Å, with a dipole correction. Its k-mesh is 2×2 shifted for structures and 2×2 shifted for energies, which are extrapolated from a Gaussian smearing of 0.2 eV. Each energy had a search for lower electronic states. rev-vdW-DF2's also tested for a magnet, and the other methods have spin only where it found one. In a bond or a structure the slab's atoms are marked (s) and the layer's (l), and z is from the slab's highest atom under the layer alone. Atoms count as bonded within 1.22 times the sum of their covalent radii plus 0.1 Å, and hollows of different stacking aren't told apart. Wavenumbers are with the slab held still, so by the reduced mass the stretch of a bond to one of its atoms is too low, by up to about half where that atom is much the lighter. The layer is held still too, so the stretch of a heavy atom's bond to one of its light atoms can be several times too low. The layer's copies are spectators, and whatever the equation names is added to them. Every structure has that same count, which stay whole on the slab but are arranged anew, and its energy is taken against the layer alone, as its own search arranged it, which needn't be the lowest way. What is added can squeeze the spectators into the rest of a small cell, which can cost more than on a wide face at this coverage. Only a metal atom that is added, bare or in a complex, may bond to spectators, and not if one of its ligands is their like. Any other bond to one counts as another species, and so as another step. Whether such a layer would form, or last at a process's temperature, isn't tested here.", "the_layer_alone_in_rev-vdW-DF2": {"copies_by_their_bonds": {"C to 1 Ru (×4)": 2}}, "known_errors": ["Against 9 binding energies of H, O and small molecules on Ru, Rh and Ir, derived from measurements, the mean absolute error was 0.33 eV (29% of the mean size) in rev-vdW-DF2, 0.49 (43%) in r²SCAN+rVV10, 0.33 (29%) in optB88-vdW and 0.29 (25%) in RPBE. In rev-vdW-DF2, all of them were too strong. RPBE's error is mostly that of NH₃ and two alkanes, which it binds too weakly or not at all. In rev-vdW-DF2, 7 differences between them of over 0.2 eV (0.61 on average) were 25% off, and 100% had the right sign. So rev-vdW-DF2 missed our pass mark (0.2 eV and 25%, with differences under 50% off and 85% right in sign). Trends between faces are barely tested. No measured case had a halogen, a precursor or a large ligand, or was on Mo or a compound.", "That check is of clean faces. Among spectators only two values were checked, water's binding among O on Ru and CO's barrier to burning among O on Rh (with 0.44 of a layer, against the measured 0.5), and the mean absolute error was 0.18 eV (20% of the mean size) in rev-vdW-DF2, 0.33 (37%) in r²SCAN+rVV10, 0.18 (21%) in optB88-vdW and 0.27 (30%) in RPBE. These are too few for a pass.", "A lower arrangement may exist. A fragment that is no step's reactant has seldom had such a start.", "Of 161 random states and tops on covered faces, a search twice as long from another seed found one lower by over 0.1 eV for 29 (18%), by 1.12 eV at most, and only a higher one for 25. It found one for 1 of the 2 that had none.", "In 14 random cases with no spin in the narrower cells, VASP's r²SCAN+rVV10 gave the saddles' heights over their two ends within 0.008 eV of this program's on average (1.0% of their mean size), and 0.04 eV at worst."], "search": "The learned potential PET-MAD relaxed 66 starts, and then 32 changes to the lowest. Some were set aside, as it bonded to a spectator (3 starts); a spectator broke up (2 starts). Another learned potential relaxed the lowest again. DFT relaxed 4 of the proposed structures.", "reaction": "CH3(g) → CH3*", "its_energy_eV": {"covered": {"rev-vdW-DF2": -2.46, "r²SCAN+rVV10": -2.41, "optB88-vdW": -2.39, "RPBE": -1.89, "range": "0.57 eV, 25% of their mean size (0.07 eV without RPBE)", "signs": "agree"}, "clean": {"rev-vdW-DF2": -2.63, "r²SCAN+rVV10": -2.6, "optB88-vdW": -2.55, "RPBE": -2.11}}, "rise_from_the_clean_face_eV": {"rev-vdW-DF2": 0.17, "r²SCAN+rVV10": 0.19, "optB88-vdW": 0.16, "RPBE": 0.23, "range": "0.07 eV, 37% of their mean size (0.03 eV without RPBE)", "signs": "agree"}, "in_rev-vdW-DF2": {"bonded": "C to 2 Ru; H to 1 Ru", "bonded_on_the_clean_face": "C to 2 Ru; H to 1 Ru", "bonds_to_the_slab_Å": {"C1–Ru(s)": [2.15, 2.32], "H3–Ru(s)": [1.99]}, "own_bonds_Å": {"C1–H2": 1.1, "C1–H3": 1.15, "C1–H4": 1.1}, "bader_charge_e": -0.3, "bader_charges_e": {"C1": -0.34, "H2": 0.04, "H3": -0.02, "H4": 0.02}, "work_function_eV": {"the_layer_alone": 4.21, "with_it": 4.14}, "wavenumbers_cm-1": "92 196 231 404 538 605 1208 1266 1390 2464 2920 2987", "to_the_nearest_spectators_Å": ["H4–H(l) 2.61", "H2–H(l) 3.33"], "structure_Å": "C1 0.00 0.00 1.80; H2 0.54 0.79 2.36; H3 0.68 -0.91 1.97; H4 -0.95 -0.25 2.30; Ru(s) -0.62 1.10 0.06; Ru(s) 0.66 -1.33 0.02; H(l) -2.69 -2.19 2.32; H(l) 2.65 3.34 2.04"}, "notes": ["Some of the clean face's values are from a cell of another width."], "run_times": ["a search for a fragment's layers with the learned potential PET-MAD (198 atoms): 7,000 s on 16 vCPUs (AMD EPYC).", "anneals by molecular dynamics, and relaxations with a learned potential, and not DFT (128 atoms): 88 s on one shared H100.", "relaxations with a learned potential, and not DFT, 2 runs (128 to 132 atoms): 2 s each on one shared H100.", "rev-vdW-DF2 relaxation of a slab in our DFT code, 8 runs (128 to 132 atoms): 171 to 871 s each on 16 vCPUs (AMD EPYC, Intel Xeon).", "rev-vdW-DF2 single point on a slab in our DFT code, with a search for lower electronic states, 3 runs (128 to 132 atoms): 129 to 701 s each on 16 vCPUs (AMD EPYC, Intel Xeon).", "a search for a fragment's poses with the learned potential PET-MAD (104 atoms): 261 s on 16 vCPUs (Intel Xeon).", "a search for a fragment's poses among spectators with the learned potential PET-MAD (132 atoms): 437 s on 16 vCPUs (AMD EPYC).", "r²SCAN+rVV10 single point on a slab in our DFT code, with a search for lower electronic states, 2 runs (128 to 132 atoms): 281 to 284 s each on 16 vCPUs (AMD EPYC).", "optB88-vdW single point on a slab in our DFT code, with a search for lower electronic states, 2 runs (128 to 132 atoms): 72 to 104 s each on 16 vCPUs (AMD EPYC).", "RPBE single point on a slab in our DFT code, with a search for lower electronic states, 2 runs (128 to 132 atoms): 68 to 72 s each on 16 vCPUs (AMD EPYC).", "rev-vdW-DF2 force constants of an adsorbate by finite differences in our DFT code (132 atoms): 1,250 s on 16 vCPUs (Intel Xeon)."]}